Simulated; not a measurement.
{"formula": "Ca2TeF2", "space_group": "I4/mmm", "property": "infrared spectrum", "method": {"name": "r²SCAN, from the harmonic vibrations at Γ and the Born charges", "program": "dft", "known_error": "In our tests of r²SCAN on 200 measured infrared and Raman lines of 41 crystals, half of the frequencies were within 1.6% and nine in ten within 7%, soft ones worst, but no intensity was compared with a measurement."}, "notes": ["By symmetry, the optical modes are A1g + B1g + 2Eg, seen in Raman spectra alone; and 2A2u + 2Eu, seen in infrared spectra alone.", "Only a few kinds of bond are examined in naming a mode's motion, so it may also stretch others.", "The lines are at their harmonic, transverse frequencies. Stability away from Γ wasn't calculated. Intensities are areas, averaged over directions and for a mole of the formula as it's written. A relative one has the largest as 100, and is null where symmetry forbids the line. Brackets give the direction of the field that is absorbed. Only the main shares of the kinetic energy are given.", "The values leave out spin–orbit coupling.", "The remaining notes are on the crystal's structure and ground state.", "The gap in r²SCAN is typically 20 to 30% too narrow, by our tests."], "structure": {"cell": {"a": 3.957, "c": 12.455}, "sites": [["Ca", "4e", 0, 0, 0.351], ["Te", "2a", 0, 0, 0], ["F", "4d", 0, 0.5, 0.25]], "relaxed_in": "r²SCAN", "starting_structure": "a calculated one from the Alexandria database"}, "values": {"infrared_active_lines": 4, "strongest_line_cm-1": 254, "its_intensity_km_per_mol": 906, "total_intensity_km_per_mol": 1832, "highest_polar_longitudinal_frequency_cm-1": 419, "lines": [{"frequency_cm-1": 93, "symmetry": "Eu (⊥ c)", "relative_intensity": 22, "raman_active": false, "kinetic_energy": "Te 48%, Ca 35%, F 17%"}, {"frequency_cm-1": 123, "symmetry": "A2u (∥ c)", "relative_intensity": 17, "raman_active": false, "kinetic_energy": "Ca 52%, Te 45%"}, {"frequency_cm-1": 162, "symmetry": "Eg", "relative_intensity": null, "raman_active": true, "kinetic_energy": "Ca 96%"}, {"frequency_cm-1": 237, "symmetry": "B1g", "relative_intensity": null, "raman_active": true, "kinetic_energy": "F 100%"}, {"frequency_cm-1": 254, "symmetry": "Eu (⊥ c)", "relative_intensity": 100, "raman_active": false, "kinetic_energy": "F 68%, Ca 32%", "motion": "stretches Ca–F"}, {"frequency_cm-1": 273, "symmetry": "A1g", "relative_intensity": null, "raman_active": true, "kinetic_energy": "Ca 100%"}, {"frequency_cm-1": 285, "symmetry": "A2u (∥ c)", "relative_intensity": 63, "raman_active": false, "kinetic_energy": "F 81%, Ca 15%", "motion": "stretches Ca–F"}, {"frequency_cm-1": 322, "symmetry": "Eg", "relative_intensity": null, "raman_active": true, "kinetic_energy": "F 96%", "motion": "stretches Ca–F"}]}, "ground_state": {"method": "r²SCAN", "program": "dft", "energy_above_hull_meV_per_atom": 42, "magnetic_order": "none"}, "notes_on_the_results": {"notes": ["The Born charges, as means over directions and each element's atoms, are 2.60 for Ca, −2.15 for Te and −1.52 for F. A line's dipole needn't follow from the mean Born charges, since their principal values run from −2.51 to −1.41 for Te and from −1.91 to −1.33 for F."]}, "run_times": {"this_property": ["r²SCAN DFPT Γ-point phonons, permittivity and Born charges with their ground state (5 atoms, 147 k-points, further k-points of its own for the field's response): 65 s on 4 vCPUs (Intel Xeon)."]}}